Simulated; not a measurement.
{"formula": "Ba2ZnGa4Al3", "space_group": "P-4m2", "property": "Bader charges", "method": {"name": "r²SCAN, with Bader's analysis of the density", "program": "our DFT code", "known_error": "In our tests on over 100 crystals, our DFT code's and VASP's mean charges of an element differed by 0.01 e in the median, and by about 0.3 e at most, in perchlorates, where our DFT code's match a calculation with all the electrons."}, "notes": ["Sites are numbered by element in the order of the structure's list, and are given only where an element's atoms differ by 0.05 e or more.", "A Bader charge is not an oxidation state: in a salt it's usually smaller, and in an alloy it also counts how the atoms share the space.", "Our own script averages the atoms' charges, and gives any maximum of the density on a bond between two like atoms of a non-metal or metalloid to those atoms.", "Electrons between the atoms, as in an electride, count as an atom's unless the density has a maximum there."], "values": {"mean_charges_e": {"Ba": 1.17, "Zn": -0.15, "Ga": -1.12, "Al": 0.76}, "charges_of_unlike_sites_e": {"Ga1": -1.04, "Ga2": -1.02, "Ga3": -1.2, "Al1": 0.81, "Al2": 0.73}, "mean_basin_volumes_Å3": {"Ba": 26.2, "Zn": 19.3, "Ga": 26.5, "Al": 15.8}}, "structure": {"cell": {"a": 4.533, "c": 10.953}, "sites": [["Ba", "2g", 0, 0.5, 0.2493], ["Zn", "1a", 0, 0, 0], ["Ga", "1c", 0.5, 0.5, 0.5], ["Ga", "1d", 0, 0, 0.5], ["Ga", "2g", 0, 0.5, 0.8715], ["Al", "1b", 0.5, 0.5, 0], ["Al", "2g", 0, 0.5, 0.6287]], "relaxed_in": "r²SCAN", "starting_structure": "a calculated one from the Alexandria database"}, "ground_state": {"method": "r²SCAN", "program": "our DFT code", "energy_above_hull_meV_per_atom": 18, "magnetic_order": "none"}, "run_times": {"this_property": ["Our DFT code, r²SCAN single point with Bader charges (10 atoms, 384 k-points): 36 s on 4 vCPUs (AMD EPYC)."]}}